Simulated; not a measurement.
{"formula": "CaZn2Ga6", "space_group": "P4/mmm", "property": "electric field gradients and quadrupole couplings", "method": {"name": "r²SCAN", "program": "dft", "known_error": "In our tests on 74 crystals, 83 quadrupole couplings of various elements lay typically 10% from the measured ones, and within 25% four times in five, though small ones can be far off."}, "notes": ["The gradients are for atoms at rest. Vzz is the tensor's principal value of largest size. A coupling is the size of eQVzz/h, for the isotope's tabulated quadrupole moment Q (Stone, IAEA, INDC(NDS)-0833, 2021). A site's number counts its element's sites in the structure's order."], "caution": "Some of these results are doubtful; see the notes after them.", "values": {"sites": {"Ca": {"Vzz_1e21_V_per_m2": 1.26, "asymmetry": 0.0, "isotope": "43Ca", "quadrupole_coupling_size_MHz": 1.24, "highest_NQR_line_MHz": 0.266}, "Zn": {"Vzz_1e21_V_per_m2": -3.26, "asymmetry": 0.0, "isotope": "67Zn", "quadrupole_coupling_size_MHz": 9.62, "highest_NQR_line_MHz": 2.89}, "Ga1": {"Vzz_1e21_V_per_m2": -1.39, "asymmetry": 0.0, "Vzz_axis": "along c", "isotope": "69Ga", "quadrupole_coupling_size_MHz": 5.75, "highest_NQR_line_MHz": 2.87}, "Ga2": {"Vzz_1e21_V_per_m2": 0.81, "asymmetry": 0.0, "Vzz_axis": "along c", "isotope": "69Ga", "quadrupole_coupling_size_MHz": 3.36, "highest_NQR_line_MHz": 1.68}, "Ga3": {"Vzz_1e21_V_per_m2": 4.07, "asymmetry": 0.02, "Vzz_axis": "at right angles to c", "isotope": "69Ga", "quadrupole_coupling_size_MHz": 16.8, "highest_NQR_line_MHz": 8.41}}}, "structure": {"cell": {"a": 4.124, "c": 9.75}, "sites": [["Ca", "1a", 0, 0, 0], ["Zn", "2h", 0.5, 0.5, 0.1252], ["Ga", "1b", 0, 0, 0.5], ["Ga", "1d", 0.5, 0.5, 0.5], ["Ga", "4i", 0, 0.5, 0.2863]], "relaxed_in": "r²SCAN", "starting_structure": "a calculated one from the Alexandria database"}, "ground_state": {"method": "r²SCAN", "program": "dft", "energy_above_hull_meV_per_atom": 157, "magnetic_order": "none"}, "notes_on_the_results": {"notes": ["At Ga1, a coarser mesh of k-points changes the gradient by 7%.", "By Löwdin's projections, Ga1's p orbital along the axis of Vzz holds 0.60 electrons, and the two across it 0.59 each on average; Ga2's p orbital along the axis of Vzz holds 0.54 electrons, and the two across it 0.57 each on average; Ga3's p orbital along the axis of Vzz holds 0.63 electrons, and the two across it 0.80 each on average. These counts move charge from anions to cations, so they compare only between sites with like neighbours, and to about 0.03 electron. In our tests an imbalance of under 0.2 electron followed the gradient poorly.", "At Ca and Zn, a coarser mesh of k-points may change the gradient by up to a quarter, or by 0.04 × 10²¹ V/m² where it is small."]}, "run_times": {"this_property": ["r²SCAN single point with electric field gradients (9 atoms, 2,352 k-points): 19 s on 16 vCPUs (Intel Xeon).", "r²SCAN single point with electric field gradients (9 atoms, 1,152 k-points): 42 s on 4 vCPUs (Intel Xeon).", "r²SCAN single point (9 atoms, 576 k-points): 33 s on 4 vCPUs (Intel Xeon).", "Together these used 10 vCPU-minutes."]}}